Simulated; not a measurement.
{"formula": "EuC2", "space_group": "I4/mmm", "property": "Bader charges", "method": {"name": "r²SCAN, with Bader's analysis of the density", "program": "our DFT code", "known_error": "In our tests on over 100 crystals, our DFT code's and VASP's mean charges of an element differed by 0.01 e in the median, and by about 0.3 e at most, in perchlorates, where our DFT code's match a calculation with all the electrons."}, "notes": ["A Bader charge is not an oxidation state: in a salt it's usually smaller, and in an alloy it also counts how the atoms share the space.", "Our own script averages the atoms' charges, and gives any maximum of the density on a bond between two like atoms of a non-metal or metalloid to those atoms.", "Electrons between the atoms, as in an electride, count as an atom's unless the density has a maximum there.", "The remaining notes are on the crystal's structure and ground state.", "r²SCAN puts Eu's filled 4f levels too high, which narrows the gap of a compound of divalent Eu or closes it, and its volume can be 5% too small. It also binds trivalent Eu too weakly, by about 0.6 eV for each Eu atom beyond its usual error, in our test against measurement.", "r²SCAN can choose the wrong magnetic order in a metal."], "structure": {"cell": {"a": 3.918, "c": 6.536}, "sites": [["Eu", "2a", 0, 0, 0], ["C", "4e", 0, 0, 0.4032]], "relaxed_in": "r²SCAN", "starting_structure": "a calculated one from the Materials Project"}, "values": {"mean_charges_e": {"Eu": 1.66, "C": -0.83}, "mean_basin_volumes_Å3": {"Eu": 18.3, "C": 15.9}}, "ground_state": {"method": "r²SCAN", "program": "our DFT code", "energy_above_hull_meV_per_atom": 37, "magnetic_order": "antiferromagnetic"}, "run_times": {"this_property": ["Our DFT code, r²SCAN single point with Bader charges (12 atoms, 1,152 k-points, spin-polarised): 31 s on 16 vCPUs (AMD EPYC)."]}}